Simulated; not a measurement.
{"material": "TiAl(101) on Ga₂O₃(100) (β-gallia structure)", "family": "metal films on ceramics with which they would react", "design": {"metal": "TiAl(101)", "substrate": "Ga2O3(100)"}, "interface": "TiAl(101) on Ga₂O₃(100) (β-gallia structure)", "metal_structure": "L1₀", "model": "A clean film on a clean face, at 0 K. It is strained to a common cell with at least six of its atoms to a layer, and never to a smaller one or a multiple of that, even where the two lattices match, so it usually meets the face at many different sites. The work of adhesion is the work to part them, or twice the metal's surface energy if that is less. The contact angle follows from it by the Young–Dupré equation.", "method": "r²SCAN+rVV10 with PAW at 450 eV, in the DFT code. The learned potential PET-MAD searched for the face's reconstruction and the film's placing, and DFT relaxed the lowest that it found, with the ceramic's lower half held and the film's outer layers rigid. There is no dipole correction. Each material's crystal and surface energy, and an insulator's band edges, were calculated once beforehand, and aren't among this design's timed runs.", "check_against_measurements": {"summary": "This method failed its check. On 45 pairs that would react, changes in the work of adhesion were 1.3 J/m² from those of liquid drops, mostly read at second hand, where 0.45 was allowed and predicting none gives 0.94. Under half of the large changes had the right sign. The drops' works were divided by 0.78, for temperature. A real drop lies on the products of its reaction, while this film lies on the unreacted crystal. The angle was not scored, and the height and any barrier are unchecked.", "properties": {}}, "warnings": ["A barrier below about 1 eV may be no barrier at all, since r²SCAN's Fermi level stops near its own conduction edge, which lies up to 0.8 eV below HSE06's.", "The film is perfectly ordered, and none of its elements is let gather at a face. Its contact angle is only formal."], "work_of_adhesion_J_per_m2": 1.28, "work_to_part_J_per_m2": 1.28, "work_to_part_before_sides_relax_J_per_m2": 3.45, "work_to_part_by_PET_MAD_J_per_m2": 0.92, "given_back_as_sides_relax_J_per_m2": {"film": 0.3, "ceramic": 1.88}, "contact_angle_degrees": 112, "metal_surface_energy_J_per_m2": 2.05, "ceramic_surface_energy_mean_of_both_faces_J_per_m2": 0.88, "first_layer_above_highest_ceramic_atom_angstrom": 1.69, "first_layer_to_nearest_ceramic_atom": {"Al–O": {"least_angstrom": 1.9, "mean_angstrom": 2.64, "film_atoms": 4, "film_atoms_near_the_least": 1, "near_means_within_angstrom": 0.35}, "Al–Ga": {"least_angstrom": 2.59, "mean_angstrom": 2.91, "film_atoms": 4, "film_atoms_near_the_least": 2, "near_means_within_angstrom": 0.35}, "Ti–O": {"least_angstrom": 2.07, "mean_angstrom": 2.23, "film_atoms": 4, "film_atoms_near_the_least": 3, "near_means_within_angstrom": 0.35}, "Ti–Ga": {"least_angstrom": 2.61, "mean_angstrom": 2.84, "film_atoms": 4, "film_atoms_near_the_least": 2, "near_means_within_angstrom": 0.35}}, "in_the_top_angstrom_of_a_cell_of_the_bare_face": "2 O and 2 Ga", "area_angstrom2": 52.7, "film_principal_strains": [0.0215, -0.0681], "angle_as_laid_between_film_shortest_in_plane_bond_and_face_shortest_repeat_degrees": 32.5, "k_mesh": [4, 3, 1], "electron_barrier_with_HSE06_edges_eV": 0.08, "ceramic_HSE06_gap_on_its_mesh_eV": 4.26, "barrier_range_over_the_middle_atoms_eV": 0.73, "barrier_definition": "The bulk's HSE06 conduction edge, lined up on the electrostatic potential at the slab's middle atoms, less the slab's r²SCAN+rVV10 Fermi level. The range is the span of those atoms' line-ups. That span is between single sites of a thin, relaxed slab, and isn't the mean's error. In 173 test designs the innermost atoms alone moved the mean by at most about 0.25 eV.", "bulk_HSE06_and_r2SCAN_edges_seconds_on_16_CPUs": 66, "crystals": ["Ga₂O₃ is indexed in C2/m, with a = 12.210 Å, b = 3.032 Å, c = 5.794 Å, β = 103.8°, as DFT relaxed it.", "TiAl is indexed in P4/mmm, with a = 2.806 Å, c = 4.057 Å, as DFT relaxed it. It started from the Materials Project's entry mp-1953, which PET-MAD relaxed first."], "structure_relaxed_by_PET_MAD": {"cell_angstrom": [[0.0, 5.794, 0.0], [-9.097, 0.0, 0.0], [0.0, 0.0, 30.262]], "elements": ["O", "O", "O", "O", "O", "O", "Ga", "Ga", "Ga", "Ga", "Ga", "Ga", "O", "O", "O", "O", "O", "O", "Ga", "Ga", "Ga", "Ga", "Ga", "Ga", "O", "O", "O", "O", "O", "O", "O", "O", "O", "O", "O", "O", "Ga", "Ga", "Ga", "Ga", "Ga", "Ga", "O", "O", "O", "O", "O", "O", "Ga", "Ga", "Ga", "Ga", "Ga", "Ga", "O", "O", "O", "O", "O", "O", "Ti", "Ti", "Ti", "Ti", "Al", "Al", "Al", "Al", "Ti", "Ti", "Ti", "Ti", "Al", "Al", "Al", "Al", "Ti", "Ti", "Ti", "Ti", "Al", "Al", "Al", "Al", "Ti", "Ti", "Ti", "Ti", "Al", "Al", "Al", "Al"], "positions_angstrom": [[-6.066, 5.622, 5.5], [-3.034, 5.622, 5.5], [-0.001, 5.622, 5.5], [-6.063, 3.113, 5.521], [-3.031, 3.113, 5.521], [-9.095, 3.113, 5.521], [-4.549, 4.37, 5.765], [-1.517, 4.37, 5.765], [-7.582, 4.37, 5.765], [-6.063, 1.465, 6.404], [-3.031, 1.465, 6.404], [-9.096, 1.465, 6.404], [-4.548, 1.456, 7.475], [-1.515, 1.456, 7.475], [-7.58, 1.456, 7.475], [-4.548, 4.403, 7.658], [-1.515, 4.403, 7.658], [-7.58, 4.403, 7.658], [-6.064, 4.366, 8.669], [-3.032, 4.366, 8.669], [-9.096, 4.366, 8.669], [-4.548, 1.556, 9.451], [-1.516, 1.556, 9.451], [-7.581, 1.556, 9.451], [-6.064, 2.764, 9.529], [-3.032, 2.764, 9.529], [0.0, 2.764, 9.529], [-6.064, 0.158, 9.618], [-3.032, 0.158, 9.618], [0.0, 0.158, 9.618], [-4.544, 1.354, 11.499], [-1.517, 1.323, 11.482], [-7.582, 1.324, 11.468], [-4.548, 4.524, 11.62], [-1.522, 4.513, 11.642], [-7.569, 4.486, 11.596], [-6.07, 5.734, 11.591], [-3.039, 5.745, 11.594], [0.016, 5.709, 11.574], [-4.546, 2.928, 12.508], [-1.526, 2.885, 12.477], [-7.579, 2.881, 12.479], [-6.078, 2.839, 13.582], [-3.02, 2.863, 13.604], [-9.102, 2.787, 13.565], [-6.092, 0.142, 13.533], [-3.036, 0.144, 13.551], [0.056, 0.044, 13.51], [-4.569, 0.234, 14.54], [-1.482, 0.028, 14.463], [-7.566, -0.048, 14.559], [-5.968, 3.136, 15.51], [-3.049, 3.234, 15.535], [-9.18, 2.912, 15.489], [-4.56, 4.359, 15.276], [-1.431, 4.281, 15.503], [-7.636, 4.111, 15.444], [-4.86, 1.507, 15.847], [-1.281, 1.329, 15.719], [-7.58, 0.827, 16.222], [-3.854, 2.226, 17.834], [-1.532, 3.755, 17.777], [-6.065, 0.869, 17.656], [-8.227, 5.144, 17.535], [-1.519, 0.888, 17.582], [-8.333, 2.313, 17.926], [-3.774, 5.183, 17.917], [-6.018, 3.76, 18.056], [-2.119, 5.173, 20.143], [-8.963, 0.805, 20.023], [-4.37, 3.706, 20.198], [-6.68, 2.247, 20.155], [-2.118, 2.266, 20.077], [-8.941, 3.744, 20.085], [-4.421, 0.816, 20.11], [-6.689, 5.194, 20.098], [-2.802, 0.83, 22.454], [-9.625, 2.279, 22.454], [-5.077, 5.176, 22.454], [-7.351, 3.727, 22.454], [-2.802, 3.727, 22.454], [-9.625, 5.176, 22.454], [-5.077, 2.279, 22.454], [-7.351, 0.83, 22.454], [-3.538, 2.236, 24.762], [-1.264, 3.685, 24.762], [-5.813, 0.788, 24.762], [-8.087, 5.134, 24.762], [-1.264, 0.788, 24.762], [-8.087, 2.236, 24.762], [-3.538, 5.134, 24.762], [-5.813, 3.685, 24.762]]}, "structure_relaxed_by_DFT": {"cell_angstrom": [[0.0, 5.794, 0.0], [-9.097, 0.0, 0.0], [0.0, 0.0, 30.262]], "elements": ["O", "O", "O", "O", "O", "O", "Ga", "Ga", "Ga", "Ga", "Ga", "Ga", "O", "O", "O", "O", "O", "O", "Ga", "Ga", "Ga", "Ga", "Ga", "Ga", "O", "O", "O", "O", "O", "O", "O", "O", "O", "O", "O", "O", "Ga", "Ga", "Ga", "Ga", "Ga", "Ga", "O", "O", "O", "O", "O", "O", "Ga", "Ga", "Ga", "Ga", "Ga", "Ga", "O", "O", "O", "O", "O", "O", "Ti", "Ti", "Ti", "Ti", "Al", "Al", "Al", "Al", "Ti", "Ti", "Ti", "Ti", "Al", "Al", "Al", "Al", "Ti", "Ti", "Ti", "Ti", "Al", "Al", "Al", "Al", "Ti", "Ti", "Ti", "Ti", "Al", "Al", "Al", "Al"], "positions_angstrom": [[-6.066, 5.622, 5.5], [-3.034, 5.622, 5.5], [-0.001, 5.622, 5.5], [-6.063, 3.113, 5.521], [-3.031, 3.113, 5.521], [-9.095, 3.113, 5.521], [-4.549, 4.37, 5.765], [-1.517, 4.37, 5.765], [-7.582, 4.37, 5.765], [-6.063, 1.465, 6.404], [-3.031, 1.465, 6.404], [-9.096, 1.465, 6.404], [-4.548, 1.456, 7.475], [-1.515, 1.456, 7.475], [-7.58, 1.456, 7.475], [-4.548, 4.403, 7.658], [-1.515, 4.403, 7.658], [-7.58, 4.403, 7.658], [-6.064, 4.366, 8.669], [-3.032, 4.366, 8.669], [-9.096, 4.366, 8.669], [-4.548, 1.556, 9.451], [-1.516, 1.556, 9.451], [-7.581, 1.556, 9.451], [-6.064, 2.764, 9.529], [-3.032, 2.764, 9.529], [0.0, 2.764, 9.529], [-6.064, 0.158, 9.618], [-3.032, 0.158, 9.618], [0.0, 0.158, 9.618], [-4.54, 1.35, 11.472], [-1.515, 1.314, 11.449], [-7.583, 1.316, 11.436], [-4.541, 4.496, 11.583], [-1.522, 4.479, 11.592], [-7.568, 4.468, 11.548], [-6.059, 5.714, 11.588], [-3.035, 5.722, 11.602], [0.012, 5.688, 11.569], [-4.548, 2.919, 12.536], [-1.522, 2.865, 12.484], [-7.58, 2.872, 12.468], [-6.096, 2.833, 13.559], [-3.008, 2.827, 13.589], [-9.094, 2.768, 13.542], [-6.072, 0.114, 13.483], [-3.019, 0.112, 13.521], [0.041, 0.013, 13.463], [-4.555, 0.185, 14.525], [-1.477, -0.036, 14.461], [-7.559, -0.075, 14.485], [-5.974, 3.11, 15.537], [-3.051, 3.165, 15.55], [-9.152, 2.849, 15.496], [-4.548, 4.296, 15.191], [-1.411, 4.232, 15.495], [-7.667, 4.127, 15.432], [-4.867, 1.475, 15.792], [-1.244, 1.266, 15.698], [-7.568, 0.87, 16.081], [-3.879, 2.287, 17.858], [-1.564, 3.799, 17.76], [-6.109, 0.972, 17.598], [-8.243, 5.242, 17.423], [-1.55, 0.965, 17.548], [-8.367, 2.429, 17.968], [-3.831, 5.255, 17.951], [-6.062, 3.824, 18.022], [-2.156, 5.242, 20.147], [-8.992, 0.866, 19.992], [-4.405, 3.739, 20.211], [-6.713, 2.297, 20.173], [-2.143, 2.321, 20.07], [-8.977, 3.812, 20.096], [-4.451, 0.861, 20.116], [-6.71, 5.242, 20.088], [-2.813, 0.885, 22.441], [-9.635, 2.334, 22.441], [-5.087, 5.231, 22.441], [-7.361, 3.782, 22.441], [-2.813, 3.782, 22.441], [-9.635, 5.231, 22.441], [-5.087, 2.334, 22.441], [-7.361, 0.885, 22.441], [-3.549, 2.292, 24.749], [-1.275, 3.74, 24.749], [-5.823, 0.843, 24.749], [-8.097, 5.189, 24.749], [-1.275, 0.843, 24.749], [-8.097, 2.292, 24.749], [-3.549, 5.189, 24.749], [-5.823, 3.74, 24.749]]}, "notes_on_the_results": {"warnings": ["The ceramic's top, from which the height is taken, is at its highest O, and 0.55 Å above the bare face's. Of the atoms in its outer 1 Å, 3 of 6 O have risen by 0.17 to 0.55 Å, 3 of 6 Ga have risen by 0.23 to 0.28 Å, 1 of 6 O has sunk by 0.32 Å and 3 of 6 Ga have sunk by 0.12 to 0.19 Å. The rest have kept their heights within 0.1 Å.", "By PET-MAD's energies of known phases, these two would react, by 0.75 eV an atom. This is their contact before any new phase has grown."]}, "run_times": ["search of a film's placings with PET-MAD (92 atoms): 75 s on 16 vCPUs (AMD EPYC).", "r²SCAN+rVV10 relaxation of a slab, 5 runs (32 to 92 atoms): 56 to 284 s each on 16 vCPUs (AMD EPYC).", "r²SCAN+rVV10 levels of a slab (92 atoms): 73 s on 16 vCPUs (AMD EPYC)."]}